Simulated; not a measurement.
{"material": "MoP on Si(111)", "family": "metallic compounds on silicon and germanium", "design": {"semiconductor": "Si", "face": "(111)", "contact": "MoP"}, "name": "MoP on Si(111)", "semiconductor": "Si", "semiconductor_face": "(111)", "contact": "MoP", "contact_structure": "relaxed from COD 1539074", "contact_space_group": "P-6m2", "spin": "none, so any magnetic order is left out", "terminating_element": null, "segregated_element": null, "method": "Periodic cells of alternating semiconductor and contact, each with two interfaces and its own orientation of the contact, which takes the strain. The learned potential PET-MAD chose each cell's endings and arrangement. Our DFT code then relaxed all but the semiconductor's middle in r²SCAN (PAW, 480 eV). A barrier joins r²SCAN's Fermi level to the bulk's HSE06 band edges through the electrostatic potential in that middle, with spin–orbit coupling in the valence edge. It and the interface energy are means of the cell's two interfaces. The interface energy is against the bulk semiconductor and the strained contact, whose strain energy is the learned potential's, at the chemical potentials given, which are in the middle of any range that is left free, and against the pure element for any added atoms. That with no reservoir has each cell at the potentials that favour it least, of those that the two crystals allow. A relaxation has settled once its forces are under 0.12 eV/Å and the next step promises under 0.03 eV, or once they are under 0.35 eV/Å and two steps have gained under 0.03 eV.", "check_against_measurements": {"summary": "This method failed its comparison with measurements on such contacts. Against published barriers of 12 compound contacts on Si and Ge, half of them sputtered nitrides and most with one reading, it was 0.30 eV off (root mean square). The difference between two contacts was 0.36 eV off, which is worse than the 0.26 eV of predicting none, and had the right sign in only 7 of 18 pairs that differ by 0.2 eV or more. Three of the nitrides, including the worst miss, had an amorphous layer at the interface, which the calculation lacks, but it fails without them too. SiGe and interface energies are unchecked. So these values are this method's, and aren't known to be a real contact's.", "properties": {}}, "notes": ["every interface is clean and at 0 K; the search lets the outer 3 to 4 Å of each crystal mix, which for a reactive metal can take up most or all of the contact, as that may be only 11 Å thick", "the search is short and can miss the lowest arrangement, and the barriers have no image lowering or band bending", "the k-mesh is shifted to leave out the zone's centre, so states at a band's very edge aren't sampled; a negative barrier means that the Fermi level lies in the band, and its size is rough", "VASP supplied the band edges' small steps from the k-mesh to the true extrema, and the spin–orbit shift"], "electron_barrier_eV": 0.57, "hole_barrier_eV": 0.55, "hse06_band_gap_eV": 1.12, "interface_energy_J_per_m2": 1.22, "interface_energy_with_no_reservoir_J_per_m2": 1.53, "values_are": "means over the cells", "cells_without_a_result": 0, "barrier_standard_error_eV": 0.15, "barrier_standard_error_is": "from these cells' scatter", "chemical_potentials_against_the_elements_eV": {"Si": 0.0, "Mo": -0.71, "P": -0.71}, "cells": [{"contact_face": "(0001)", "contact_strains_percent": [3.0, 3.0], "area_angstrom2": 38.4, "formula": "Mo16P20Si48", "electron_barrier_eV": 0.87, "hole_barrier_eV": 0.25, "interface_energy_J_per_m2": 0.89, "k_mesh": [6, 6, 1], "largest_force_eV_per_angstrom": 0.043, "relaxation_settled": true, "thickest_mixed_layer_angstrom": 0.0, "contact_atoms": 36, "contact_atoms_over_3.6_angstrom_from_the_semiconductors": 28, "structure_from_the_learned_potential": {"lattice_angstrom": [[0.0, 6.662, 0.0], [-5.77, -3.331, 0.0], [-1.944, -0.007, 39.63]], "species": ["P", "P", "P", "P", "Mo", "Mo", "Mo", "Mo", "P", "P", "P", "P", "Si", "Si", "Si", "Si", "Si", "Si", "Si", "Si", "Si", "Si", "Si", "Si", "Si", "Si", "Si", "Si", "Si", "Si", "Si", "Si", "Si", "Si", "Si", "Si", "Si", "Si", "Si", "Si", "Si", "Si", "Si", "Si", "Si", "Si", "Si", "Si", "Si", "Si", "Si", "Si", "Si", "Si", "Si", "Si", "Si", "Si", "Si", "Si", "P", "P", "P", "P", "Mo", "Mo", "Mo", "Mo", "P", "P", "P", "P", "Mo", "Mo", "Mo", "Mo", "P", "P", "P", "P", "Mo", "Mo", "Mo", "Mo"], "cartesian_positions_angstrom": [[-5.755, -0.019, -16.693], [-2.852, 5.02, -16.693], [-2.9, 1.684, -16.693], [-5.759, 3.339, -16.68], [-3.814, 3.384, -15.124], [-0.921, 4.961, -15.124], [-1.001, 1.668, -15.124], [-3.834, 0.007, -15.101], [-5.76, 3.338, -13.688], [-2.98, 1.713, -13.594], [-2.785, -1.59, -13.594], [-5.742, -0.108, -13.594], [-2.094, -1.188, -11.423], [-5.738, -0.908, -11.422], [-3.672, 2.106, -11.423], [-5.756, 3.333, -11.318], [-1.913, 3.334, -10.5], [-3.835, 0.002, -10.441], [-5.768, 3.332, -8.483], [-1.919, 3.334, -8.167], [-3.842, -0.001, -8.129], [-1.858, 1.082, -7.466], [-5.768, 1.181, -7.466], [-3.902, 4.402, -7.466], [-1.923, 1.11, -5.104], [-3.846, -2.221, -5.104], [0.0, 4.442, -5.104], [0.0, 2.221, -4.318], [-1.923, -1.11, -4.318], [-3.846, 2.221, -4.318], [0.0, 2.221, -1.963], [-1.923, -1.11, -1.963], [-3.846, 2.221, -1.963], [-3.846, 0.0, -1.178], [0.0, 6.662, -1.178], [-1.923, 3.331, -1.178], [-3.846, 0.0, 1.178], [0.0, 6.662, 1.178], [-1.923, 3.331, 1.178], [-1.923, 1.11, 1.963], [-3.846, -2.221, 1.963], [0.0, 4.442, 1.963], [-1.923, 1.11, 4.318], [-3.846, -2.221, 4.318], [0.0, 4.442, 4.318], [0.0, 2.221, 5.104], [-1.923, -1.11, 5.104], [-3.846, 2.221, 5.104], [-0.064, 2.256, 7.465], [-1.934, 5.481, 7.467], [-3.788, 2.252, 7.466], [-5.775, 3.329, 8.128], [-3.854, -0.0, 8.164], [-1.927, 3.33, 8.483], [-5.776, 3.329, 10.441], [-3.855, 0.001, 10.498], [-1.933, 3.327, 11.31], [-5.621, 1.224, 11.418], [-1.911, 0.912, 11.416], [-4.034, -2.14, 11.418], [-1.916, 0.112, 13.591], [-4.923, 1.625, 13.591], [-4.729, -1.737, 13.591], [-1.932, 3.331, 13.686], [-5.779, 3.332, 15.098], [-5.758, -0.043, 15.121], [-2.866, -1.626, 15.121], [-2.942, 1.671, 15.122], [-1.933, 3.334, 16.674], [-4.842, 1.658, 16.687], [-1.929, 0.029, 16.686], [-4.796, -1.678, 16.688], [-2.884, 5.002, 18.243], [-5.779, 3.335, 18.241], [-2.903, 1.673, 18.243], [-5.78, -0.008, 18.244], [-1.935, 0.006, 19.81], [-4.809, -1.664, 19.811], [-1.935, 3.328, 19.812], [-4.824, 1.667, 19.811], [-2.884, 4.995, 21.383], [-5.781, 3.342, 21.382], [-2.904, 1.661, 21.384], [-5.779, -0.001, 21.386]]}, "structure_relaxed_in_r2scan": {"lattice_angstrom": [[0.0, 6.662, 0.0], [-5.77, -3.331, 0.0], [-1.94, -0.003, 39.576]], "species": ["P", "P", "P", "P", "Mo", "Mo", "Mo", "Mo", "P", "P", "P", "P", "Si", "Si", "Si", "Si", "Si", "Si", "Si", "Si", "Si", "Si", "Si", "Si", "Si", "Si", "Si", "Si", "Si", "Si", "Si", "Si", "Si", "Si", "Si", "Si", "Si", "Si", "Si", "Si", "Si", "Si", "Si", "Si", "Si", "Si", "Si", "Si", "Si", "Si", "Si", "Si", "Si", "Si", "Si", "Si", "Si", "Si", "Si", "Si", "P", "P", "P", "P", "Mo", "Mo", "Mo", "Mo", "P", "P", "P", "P", "Mo", "Mo", "Mo", "Mo", "P", "P", "P", "P", "Mo", "Mo", "Mo", "Mo"], "cartesian_positions_angstrom": [[-5.766, -0.031, -16.662], [-2.854, 5.012, -16.66], [-2.911, 1.673, -16.663], [-5.765, 3.332, -16.655], [-3.827, 3.379, -15.105], [-0.922, 4.97, -15.103], [-0.998, 1.656, -15.104], [-3.844, 0.001, -15.088], [-5.76, 3.333, -13.662], [-2.973, 1.706, -13.57], [-2.798, -1.6, -13.57], [-5.754, -0.096, -13.568], [-2.094, -1.184, -11.41], [-5.751, -0.905, -11.407], [-3.682, 2.122, -11.415], [-5.758, 3.341, -11.282], [-1.917, 3.342, -10.484], [-3.841, 0.007, -10.446], [-5.769, 3.335, -8.481], [-1.924, 3.336, -8.155], [-3.846, 0.004, -8.128], [-1.862, 1.083, -7.47], [-5.768, 1.175, -7.468], [-3.896, 4.408, -7.468], [-1.923, 1.11, -5.104], [-3.846, -2.221, -5.104], [0.0, 4.442, -5.104], [0.0, 2.221, -4.318], [-1.923, -1.11, -4.318], [-3.846, 2.221, -4.318], [0.0, 2.221, -1.963], [-1.923, -1.11, -1.963], [-3.846, 2.221, -1.963], [-3.846, 0.0, -1.178], [0.0, 6.662, -1.178], [-1.923, 3.331, -1.178], [-3.846, 0.0, 1.178], [0.0, 6.662, 1.178], [-1.923, 3.331, 1.178], [-1.923, 1.11, 1.963], [-3.846, -2.221, 1.963], [0.0, 4.442, 1.963], [-1.923, 1.11, 4.318], [-3.846, -2.221, 4.318], [0.0, 4.442, 4.318], [0.0, 2.221, 5.104], [-1.923, -1.11, 5.104], [-3.846, 2.221, 5.104], [-0.056, 2.255, 7.471], [-1.931, 5.489, 7.468], [-3.792, 2.252, 7.469], [-5.769, 3.329, 8.13], [-3.846, -0.0, 8.156], [-1.92, 3.33, 8.482], [-5.773, 3.331, 10.448], [-3.848, 0.005, 10.485], [-1.93, 3.339, 11.287], [-5.61, 1.222, 11.412], [-1.909, 0.918, 11.413], [-4.024, -2.134, 11.418], [-1.918, 0.099, 13.573], [-4.91, 1.624, 13.573], [-4.739, -1.728, 13.573], [-1.937, 3.33, 13.667], [-5.78, 3.328, 15.092], [-5.769, -0.044, 15.108], [-2.864, -1.634, 15.109], [-2.938, 1.675, 15.108], [-1.937, 3.324, 16.657], [-4.849, 1.646, 16.666], [-1.934, 0.025, 16.666], [-4.798, -1.69, 16.67], [-2.881, 4.998, 18.23], [-5.779, 3.329, 18.226], [-2.909, 1.671, 18.228], [-5.783, -0.006, 18.231], [-1.935, 0.006, 19.79], [-4.808, -1.668, 19.788], [-1.934, 3.327, 19.791], [-4.828, 1.665, 19.796], [-2.884, 4.994, 21.354], [-5.782, 3.34, 21.351], [-2.905, 1.665, 21.352], [-5.781, -0.005, 21.356]]}}, {"contact_face": "(10-10)", "contact_strains_percent": [3.0, 0.8], "area_angstrom2": 64.1, "formula": "Mo24P27Si75", "electron_barrier_eV": 0.39, "hole_barrier_eV": 0.73, "interface_energy_J_per_m2": 1.32, "rough_electron_barriers_at_the_semiconductors_upper_and_lower_faces_from_the_field_in_its_middle_eV": [0.34, 0.44], "k_mesh": [4, 4, 1], "largest_force_eV_per_angstrom": 0.106, "relaxation_settled": true, "thickest_mixed_layer_angstrom": 0.3, "contact_atoms": 51, "contact_atoms_over_3.6_angstrom_from_the_semiconductors": 25, "structure_from_the_learned_potential": {"lattice_angstrom": [[0.0, 6.662, 0.0], [-9.616, -3.331, 0.0], [0.632, -1.377, 35.457]], "species": ["P", "P", "P", "P", "P", "P", "Mo", "Mo", "Mo", "Mo", "Mo", "Mo", "Si", "P", "P", "P", "P", "P", "Si", "Si", "Si", "Si", "Si", "Si", "Si", "Si", "Si", "Si", "Si", "Si", "Si", "Si", "Si", "Si", "Si", "Si", "Si", "Si", "Si", "Si", "Si", "Si", "Si", "Si", "Si", "Si", "Si", "Si", "Si", "Si", "Si", "Si", "Si", "Si", "Si", "Si", "Si", "Si", "Si", "Si", "Si", "Si", "Si", "Si", "Si", "Si", "Si", "Si", "Si", "Si", "Si", "Si", "Si", "Si", "Si", "Si", "Si", "Si", "Si", "Si", "Si", "Si", "Si", "Si", "Si", "Si", "Si", "Si", "Si", "Si", "Si", "P", "Si", "P", "P", "P", "Mo", "Mo", "Mo", "Mo", "Mo", "Mo", "P", "P", "P", "P", "P", "P", "Mo", "Mo", "Mo", "Mo", "Mo", "Mo", "P", "P", "P", "P", "P", "P", "Mo", "Mo", "Mo", "Mo", "Mo", "Mo"], "cartesian_positions_angstrom": [[-5.75, 0.574, -16.474], [-5.75, 3.927, -16.467], [-8.976, -2.744, -16.459], [-2.526, 3.918, -16.462], [-2.53, 0.583, -16.459], [-8.971, 0.578, -16.459], [-7.363, 0.511, -14.673], [-7.376, 3.986, -14.669], [-4.137, 0.51, -14.675], [-4.125, 3.987, -14.672], [-0.937, 3.907, -14.629], [-0.947, 0.576, -14.626], [-5.75, 2.252, -13.881], [-8.812, 2.232, -13.645], [-2.692, 2.233, -13.648], [-5.753, -1.086, -13.636], [-2.451, 5.569, -13.591], [-9.052, -1.093, -13.589], [-7.848, 2.196, -11.506], [-3.67, 2.195, -11.514], [-5.757, -1.096, -11.37], [-9.524, -1.113, -11.346], [-1.992, 5.55, -11.346], [-5.759, 3.269, -10.833], [-1.856, 3.338, -10.569], [-0.047, 0.008, -10.566], [-7.664, 0.023, -10.563], [-3.852, 0.024, -10.563], [-5.763, 3.302, -8.377], [-1.907, 3.337, -8.223], [-0.004, 6.668, -8.221], [-7.678, 0.013, -8.219], [-3.849, 0.011, -8.22], [-7.665, -2.231, -7.487], [-3.862, 4.43, -7.488], [-5.763, 1.13, -7.455], [-9.606, 1.116, -7.443], [-1.922, 1.116, -7.443], [-7.693, -2.221, -5.104], [-3.846, 4.442, -5.104], [-5.77, 1.11, -5.104], [0.0, 4.442, -5.104], [-1.923, 1.11, -5.104], [-5.77, -1.11, -4.318], [-1.923, 5.552, -4.318], [-3.846, 2.221, -4.318], [-7.693, 2.221, -4.318], [0.0, 2.221, -4.318], [-5.77, -1.11, -1.963], [-1.923, 5.552, -1.963], [-3.846, 2.221, -1.963], [-7.693, 2.221, -1.963], [0.0, 2.221, -1.963], [-3.846, 0.0, -1.178], [0.0, 6.662, -1.178], [-1.923, 3.331, -1.178], [-5.77, 3.331, -1.178], [-7.693, 0.0, -1.178], [-3.846, 0.0, 1.178], [0.0, 6.662, 1.178], [-1.923, 3.331, 1.178], [-5.77, 3.331, 1.178], [-7.693, 0.0, 1.178], [-1.923, 1.11, 1.963], [-7.693, -2.221, 1.963], [0.0, 4.442, 1.963], [-3.846, 4.442, 1.963], [-5.77, 1.11, 1.963], [-1.923, 1.11, 4.318], [-7.693, -2.221, 4.318], [0.0, 4.442, 4.318], [-3.846, 4.442, 4.318], [-5.77, 1.11, 4.318], [0.0, 2.221, 5.104], [-5.77, -1.11, 5.104], [-7.693, 2.221, 5.104], [-1.923, 5.552, 5.104], [-3.846, 2.221, 5.104], [-1.932, 5.541, 7.37], [-3.86, 2.223, 7.486], [-0.016, 2.234, 7.496], [-7.656, 2.262, 7.497], [-5.824, -1.074, 7.505], [-0.034, 6.614, 8.18], [-3.826, -0.059, 8.198], [-1.945, 3.38, 8.201], [-5.728, 3.399, 8.331], [-7.761, 0.078, 8.343], [-0.216, 6.138, 10.469], [-3.606, -0.599, 10.483], [-1.97, 3.452, 10.539], [-8.184, 0.021, 10.648], [-5.295, 3.318, 10.68], [-1.919, 1.071, 10.743], [-5.209, 1.02, 10.778], [-8.171, -2.225, 10.814], [-0.279, 4.211, 12.312], [-3.537, 4.233, 12.378], [-6.752, 0.8, 12.588], [-3.514, 0.896, 12.625], [-0.306, 0.898, 12.628], [-6.713, 4.151, 12.676], [-1.907, 2.62, 13.42], [-1.908, 5.83, 13.42], [-8.305, 2.487, 13.442], [-5.143, -0.827, 13.448], [-5.1, 2.539, 13.476], [-8.345, -0.795, 13.492], [-0.323, 2.549, 15.319], [-0.31, 5.865, 15.29], [-3.5, 2.549, 15.311], [-3.512, -0.79, 15.293], [-6.718, 2.526, 15.324], [-6.721, -0.794, 15.33], [-8.33, -2.462, 16.22], [-8.33, 0.875, 16.23], [-1.919, 0.872, 16.214], [-1.913, 4.217, 16.219], [-5.112, 0.873, 16.23], [-5.108, 4.206, 16.221], [-0.31, 4.206, 18.092], [-0.312, 0.872, 18.079], [-3.506, 4.207, 18.082], [-3.507, 0.875, 18.084], [-6.725, 4.201, 18.079], [-6.724, 0.872, 18.093]]}, "structure_relaxed_in_r2scan": {"lattice_angstrom": [[0.0, 6.662, 0.0], [-9.616, -3.331, 0.0], [0.633, -1.355, 35.447]], "species": ["P", "P", "P", "P", "P", "P", "Mo", "Mo", "Mo", "Mo", "Mo", "Mo", "Si", "P", "P", "P", "P", "P", "Si", "Si", "Si", "Si", "Si", "Si", "Si", "Si", "Si", "Si", "Si", "Si", "Si", "Si", "Si", "Si", "Si", "Si", "Si", "Si", "Si", "Si", "Si", "Si", "Si", "Si", "Si", "Si", "Si", "Si", "Si", "Si", "Si", "Si", "Si", "Si", "Si", "Si", "Si", "Si", "Si", "Si", "Si", "Si", "Si", "Si", "Si", "Si", "Si", "Si", "Si", "Si", "Si", "Si", "Si", "Si", "Si", "Si", "Si", "Si", "Si", "Si", "Si", "Si", "Si", "Si", "Si", "Si", "Si", "Si", "Si", "Si", "Si", "P", "Si", "P", "P", "P", "Mo", "Mo", "Mo", "Mo", "Mo", "Mo", "P", "P", "P", "P", "P", "P", "Mo", "Mo", "Mo", "Mo", "Mo", "Mo", "P", "P", "P", "P", "P", "P", "Mo", "Mo", "Mo", "Mo", "Mo", "Mo"], "cartesian_positions_angstrom": [[-5.751, 0.56, -16.467], [-5.752, 3.904, -16.468], [-8.974, -2.764, -16.465], [-2.533, 3.896, -16.475], [-2.531, 0.567, -16.467], [-8.982, 0.563, -16.466], [-7.362, 0.475, -14.665], [-7.368, 3.978, -14.66], [-4.146, 0.498, -14.66], [-4.138, 3.964, -14.664], [-0.946, 3.883, -14.615], [-0.943, 0.565, -14.611], [-5.758, 2.228, -13.819], [-8.822, 2.217, -13.627], [-2.682, 2.228, -13.627], [-5.745, -1.105, -13.62], [-2.462, 5.554, -13.576], [-9.048, -1.104, -13.566], [-7.824, 2.201, -11.519], [-3.712, 2.2, -11.535], [-5.76, -1.103, -11.364], [-9.54, -1.107, -11.345], [-1.988, 5.557, -11.348], [-5.764, 3.276, -10.793], [-1.88, 3.336, -10.578], [-0.034, 0.005, -10.571], [-7.667, 0.025, -10.571], [-3.858, 0.029, -10.57], [-5.765, 3.321, -8.35], [-1.904, 3.348, -8.225], [-0.01, 6.679, -8.221], [-7.674, 0.023, -8.221], [-3.853, 0.023, -8.221], [-7.672, -2.221, -7.484], [-3.857, 4.441, -7.484], [-5.763, 1.138, -7.452], [-9.603, 1.123, -7.447], [-1.925, 1.124, -7.446], [-7.693, -2.221, -5.104], [-3.846, 4.442, -5.104], [-5.77, 1.11, -5.104], [0.0, 4.442, -5.104], [-1.923, 1.11, -5.104], [-5.77, -1.11, -4.318], [-1.923, 5.552, -4.318], [-3.846, 2.221, -4.318], [-7.693, 2.221, -4.318], [0.0, 2.221, -4.318], [-5.77, -1.11, -1.963], [-1.923, 5.552, -1.963], [-3.846, 2.221, -1.963], [-7.693, 2.221, -1.963], [0.0, 2.221, -1.963], [-3.846, 0.0, -1.178], [0.0, 6.662, -1.178], [-1.923, 3.331, -1.178], [-5.77, 3.331, -1.178], [-7.693, 0.0, -1.178], [-3.846, 0.0, 1.178], [0.0, 6.662, 1.178], [-1.923, 3.331, 1.178], [-5.77, 3.331, 1.178], [-7.693, 0.0, 1.178], [-1.923, 1.11, 1.963], [-7.693, -2.221, 1.963], [0.0, 4.442, 1.963], [-3.846, 4.442, 1.963], [-5.77, 1.11, 1.963], [-1.923, 1.11, 4.318], [-7.693, -2.221, 4.318], [0.0, 4.442, 4.318], [-3.846, 4.442, 4.318], [-5.77, 1.11, 4.318], [0.0, 2.221, 5.104], [-5.77, -1.11, 5.104], [-7.693, 2.221, 5.104], [-1.923, 5.552, 5.104], [-3.846, 2.221, 5.104], [-1.92, 5.529, 7.366], [-3.858, 2.211, 7.486], [-0.0, 2.216, 7.5], [-7.646, 2.25, 7.493], [-5.813, -1.085, 7.495], [-0.02, 6.592, 8.189], [-3.814, -0.075, 8.19], [-1.933, 3.357, 8.197], [-5.73, 3.388, 8.327], [-7.737, 0.061, 8.348], [-0.259, 6.108, 10.474], [-3.611, -0.6, 10.483], [-1.967, 3.426, 10.533], [-8.154, 0.02, 10.668], [-5.328, 3.347, 10.68], [-1.918, 1.065, 10.766], [-5.234, 1.052, 10.764], [-8.156, -2.214, 10.767], [-0.284, 4.209, 12.29], [-3.526, 4.224, 12.346], [-6.741, 0.817, 12.612], [-3.521, 0.909, 12.635], [-0.299, 0.896, 12.63], [-6.722, 4.17, 12.671], [-1.906, 2.636, 13.426], [-1.919, 5.826, 13.425], [-8.304, 2.492, 13.453], [-5.15, -0.828, 13.456], [-5.099, 2.565, 13.474], [-8.352, -0.771, 13.492], [-0.32, 2.57, 15.317], [-0.313, 5.853, 15.283], [-3.507, 2.553, 15.311], [-3.52, -0.79, 15.295], [-6.721, 2.524, 15.315], [-6.725, -0.786, 15.331], [-8.33, -2.457, 16.216], [-8.327, 0.879, 16.232], [-1.909, 0.876, 16.196], [-1.924, 4.214, 16.224], [-5.114, 0.882, 16.223], [-5.111, 4.207, 16.234], [-0.312, 4.21, 18.074], [-0.316, 0.872, 18.064], [-3.516, 4.215, 18.08], [-3.509, 0.874, 18.067], [-6.727, 4.214, 18.081], [-6.724, 0.868, 18.088]]}}, {"contact_face": "(10-10)", "contact_strains_percent": [4.7, -0.9], "area_angstrom2": 64.1, "formula": "Mo30P31Si76", "electron_barrier_eV": 0.45, "hole_barrier_eV": 0.67, "interface_energy_J_per_m2": 1.44, "k_mesh": [4, 4, 1], "largest_force_eV_per_angstrom": 0.107, "relaxation_settled": true, "thickest_mixed_layer_angstrom": 0.5, "contact_atoms": 61, "contact_atoms_over_3.6_angstrom_from_the_semiconductors": 42, "structure_from_the_learned_potential": {"lattice_angstrom": [[0.0, 6.662, 0.0], [-9.616, -3.331, 0.0], [0.224, -2.238, 38.011]], "species": ["P", "P", "P", "P", "P", "P", "Mo", "Mo", "Mo", "Mo", "Mo", "Mo", "P", "P", "P", "P", "P", "P", "Si", "Si", "Si", "Si", "Si", "Si", "Si", "Si", "Si", "Si", "Si", "Si", "Si", "Si", "Si", "Si", "Si", "Si", "Si", "Si", "Si", "Si", "Si", "Si", "Si", "Si", "Si", "Si", "Si", "Si", "Si", "Si", "Si", "Si", "Si", "Si", "Si", "Si", "Si", "Si", "Si", "Si", "Si", "Si", "Si", "Si", "Si", "Si", "Si", "Si", "Si", "Si", "Si", "Si", "Si", "Si", "Si", "Si", "Si", "Si", "Si", "Si", "Si", "Si", "Si", "Si", "Si", "Si", "Si", "Si", "Si", "Si", "P", "Si", "Si", "Si", "Si", "Mo", "Mo", "Mo", "Mo", "Mo", "Mo", "P", "P", "P", "P", "P", "P", "Mo", "Mo", "Mo", "Mo", "Mo", "Mo", "P", "P", "P", "P", "P", "P", "Mo", "Mo", "Mo", "Mo", "Mo", "Mo", "P", "P", "P", "P", "P", "P", "Mo", "Mo", "Mo", "Mo", "Mo", "Mo"], "cartesian_positions_angstrom": [[-0.316, 2.192, -16.478], [-3.517, 2.192, -16.476], [-0.307, 5.52, -16.478], [-3.526, -1.142, -16.477], [-6.735, -1.144, -16.416], [-6.715, 2.187, -16.415], [-0.329, 0.516, -14.714], [-3.492, 0.516, -14.713], [-3.503, 3.866, -14.703], [-0.319, 3.865, -14.704], [-6.716, 0.519, -14.642], [-6.722, 3.852, -14.641], [-1.91, 2.186, -13.732], [-1.91, 5.52, -13.669], [-8.283, 2.182, -13.625], [-5.153, -1.15, -13.624], [-8.438, -1.16, -13.615], [-4.999, 2.172, -13.613], [-4.027, 2.185, -11.452], [-9.414, -1.147, -11.456], [-1.912, 5.529, -11.391], [-7.784, 2.195, -11.375], [-5.654, -1.136, -11.375], [-1.913, 3.238, -10.818], [-7.589, -0.003, -10.571], [-0.016, 6.662, -10.572], [-5.852, 3.329, -10.569], [-3.808, -0.0, -10.572], [-1.916, 3.31, -8.369], [-0.008, 6.671, -8.225], [-7.669, 0.01, -8.222], [-5.782, 3.341, -8.22], [-3.827, 0.008, -8.225], [-3.82, 4.432, -7.484], [-0.013, 4.432, -7.484], [-1.917, 1.132, -7.456], [-7.697, -2.213, -7.445], [-5.753, 1.117, -7.445], [-7.693, -2.221, -5.104], [-3.846, 4.442, -5.104], [-5.77, 1.11, -5.104], [0.0, 4.442, -5.104], [-1.923, 1.11, -5.104], [-5.77, -1.11, -4.318], [-1.923, 5.552, -4.318], [-3.846, 2.221, -4.318], [-7.693, 2.221, -4.318], [0.0, 2.221, -4.318], [-5.77, -1.11, -1.963], [-1.923, 5.552, -1.963], [-3.846, 2.221, -1.963], [-7.693, 2.221, -1.963], [0.0, 2.221, -1.963], [-3.846, 0.0, -1.178], [0.0, 6.662, -1.178], [-1.923, 3.331, -1.178], [-5.77, 3.331, -1.178], [-7.693, 0.0, -1.178], [-3.846, 0.0, 1.178], [0.0, 6.662, 1.178], [-1.923, 3.331, 1.178], [-5.77, 3.331, 1.178], [-7.693, 0.0, 1.178], [-1.923, 1.11, 1.963], [-7.693, -2.221, 1.963], [0.0, 4.442, 1.963], [-3.846, 4.442, 1.963], [-5.77, 1.11, 1.963], [-1.923, 1.11, 4.318], [-7.693, -2.221, 4.318], [0.0, 4.442, 4.318], [-3.846, 4.442, 4.318], [-5.77, 1.11, 4.318], [0.0, 2.221, 5.104], [-5.77, -1.11, 5.104], [-7.693, 2.221, 5.104], [-1.923, 5.552, 5.104], [-3.846, 2.221, 5.104], [-1.923, 5.467, 7.416], [-7.702, 2.199, 7.419], [-0.037, 2.256, 7.46], [-3.808, 2.241, 7.512], [-5.769, -1.094, 7.535], [-0.049, -0.006, 8.095], [-3.758, -0.01, 8.209], [-5.789, 3.309, 8.253], [-1.901, 3.326, 8.415], [-7.743, -0.023, 8.423], [0.016, 6.615, 10.403], [-8.044, -1.504, 10.443], [-3.245, -0.025, 10.427], [-6.544, 3.287, 10.463], [-8.055, 1.39, 10.476], [-1.77, 3.305, 10.852], [-5.388, -0.036, 10.986], [-0.103, 1.653, 12.325], [-0.108, 4.933, 12.34], [-3.253, 4.983, 12.357], [-3.256, 1.612, 12.364], [-6.509, 1.638, 12.436], [-6.506, -1.72, 12.43], [-4.839, 3.293, 13.221], [-1.688, -0.037, 13.239], [-8.142, -0.045, 13.264], [-8.156, 3.291, 13.289], [-1.715, 3.291, 13.318], [-4.884, -0.04, 13.331], [-8.117, 1.618, 15.116], [-8.116, -1.701, 15.116], [-4.881, 1.638, 15.12], [-4.88, -1.72, 15.121], [-1.707, 4.968, 15.123], [-1.707, 1.614, 15.124], [-0.102, 3.288, 16.041], [-3.295, 3.289, 16.046], [-6.505, 3.287, 16.026], [-0.093, -0.043, 16.037], [-3.301, -0.043, 16.049], [-6.5, -0.043, 16.036], [-6.502, 1.623, 17.873], [-0.087, 4.953, 17.876], [-3.3, 4.952, 17.877], [-6.502, -1.711, 17.872], [-0.087, 1.621, 17.876], [-3.299, 1.622, 17.877], [-8.098, -0.046, 18.799], [-1.692, 3.286, 18.788], [-4.907, 3.285, 18.801], [-8.1, 3.285, 18.801], [-1.693, -0.046, 18.79], [-4.906, -0.046, 18.803], [-4.906, 1.621, 20.654], [-8.095, 1.616, 20.652], [-1.692, 4.946, 20.628], [-4.905, -1.715, 20.653], [-8.095, -1.71, 20.653], [-1.692, 1.624, 20.63]]}, "structure_relaxed_in_r2scan": {"lattice_angstrom": [[0.0, 6.662, 0.0], [-9.616, -3.331, 0.0], [0.229, -2.228, 38.018]], "species": ["P", "P", "P", "P", "P", "P", "Mo", "Mo", "Mo", "Mo", "Mo", "Mo", "P", "P", "P", "P", "P", "P", "Si", "Si", "Si", "Si", "Si", "Si", "Si", "Si", "Si", "Si", "Si", "Si", "Si", "Si", "Si", "Si", "Si", "Si", "Si", "Si", "Si", "Si", "Si", "Si", "Si", "Si", "Si", "Si", "Si", "Si", "Si", "Si", "Si", "Si", "Si", "Si", "Si", "Si", "Si", "Si", "Si", "Si", "Si", "Si", "Si", "Si", "Si", "Si", "Si", "Si", "Si", "Si", "Si", "Si", "Si", "Si", "Si", "Si", "Si", "Si", "Si", "Si", "Si", "Si", "Si", "Si", "Si", "Si", "Si", "Si", "Si", "Si", "P", "Si", "Si", "Si", "Si", "Mo", "Mo", "Mo", "Mo", "Mo", "Mo", "P", "P", "P", "P", "P", "P", "Mo", "Mo", "Mo", "Mo", "Mo", "Mo", "P", "P", "P", "P", "P", "P", "Mo", "Mo", "Mo", "Mo", "Mo", "Mo", "P", "P", "P", "P", "P", "P", "Mo", "Mo", "Mo", "Mo", "Mo", "Mo"], "cartesian_positions_angstrom": [[-0.318, 2.184, -16.469], [-3.518, 2.18, -16.466], [-0.305, 5.508, -16.453], [-3.531, -1.152, -16.453], [-6.742, -1.15, -16.412], [-6.706, 2.178, -16.412], [-0.314, 0.509, -14.688], [-3.517, 0.506, -14.684], [-3.508, 3.848, -14.679], [-0.325, 3.854, -14.685], [-6.725, 0.509, -14.63], [-6.72, 3.842, -14.634], [-1.915, 2.163, -13.73], [-1.919, 5.521, -13.65], [-8.289, 2.174, -13.586], [-5.156, -1.151, -13.583], [-8.412, -1.152, -13.58], [-5.032, 2.184, -13.576], [-3.991, 2.204, -11.479], [-9.466, -1.134, -11.489], [-1.918, 5.555, -11.385], [-7.777, 2.203, -11.364], [-5.675, -1.128, -11.363], [-1.917, 3.267, -10.796], [-7.625, -0.013, -10.579], [-0.015, 6.676, -10.576], [-5.829, 3.32, -10.573], [-3.82, 0.016, -10.577], [-1.918, 3.32, -8.353], [-0.01, 6.676, -8.225], [-7.667, 0.011, -8.225], [-5.787, 3.342, -8.22], [-3.827, 0.013, -8.225], [-3.83, 4.434, -7.486], [-0.007, 4.435, -7.486], [-1.919, 1.135, -7.457], [-7.699, -2.212, -7.447], [-5.754, 1.117, -7.447], [-7.693, -2.221, -5.104], [-3.846, 4.442, -5.104], [-5.77, 1.11, -5.104], [0.0, 4.442, -5.104], [-1.923, 1.11, -5.104], [-5.77, -1.11, -4.318], [-1.923, 5.552, -4.318], [-3.846, 2.221, -4.318], [-7.693, 2.221, -4.318], [0.0, 2.221, -4.318], [-5.77, -1.11, -1.963], [-1.923, 5.552, -1.963], [-3.846, 2.221, -1.963], [-7.693, 2.221, -1.963], [0.0, 2.221, -1.963], [-3.846, 0.0, -1.178], [0.0, 6.662, -1.178], [-1.923, 3.331, -1.178], [-5.77, 3.331, -1.178], [-7.693, 0.0, -1.178], [-3.846, 0.0, 1.178], [0.0, 6.662, 1.178], [-1.923, 3.331, 1.178], [-5.77, 3.331, 1.178], [-7.693, 0.0, 1.178], [-1.923, 1.11, 1.963], [-7.693, -2.221, 1.963], [0.0, 4.442, 1.963], [-3.846, 4.442, 1.963], [-5.77, 1.11, 1.963], [-1.923, 1.11, 4.318], [-7.693, -2.221, 4.318], [0.0, 4.442, 4.318], [-3.846, 4.442, 4.318], [-5.77, 1.11, 4.318], [0.0, 2.221, 5.104], [-5.77, -1.11, 5.104], [-7.693, 2.221, 5.104], [-1.923, 5.552, 5.104], [-3.846, 2.221, 5.104], [-1.929, 5.479, 7.422], [-7.703, 2.184, 7.412], [-0.032, 2.255, 7.457], [-3.824, 2.234, 7.512], [-5.793, -1.088, 7.526], [-0.032, -0.013, 8.094], [-3.79, -0.019, 8.209], [-5.808, 3.312, 8.241], [-1.911, 3.314, 8.408], [-7.755, -0.03, 8.436], [-0.0, 6.591, 10.4], [-8.041, -1.539, 10.429], [-3.221, -0.03, 10.432], [-6.502, 3.266, 10.466], [-8.046, 1.389, 10.481], [-1.79, 3.295, 10.841], [-5.391, -0.046, 10.915], [-0.08, 1.641, 12.315], [-0.084, 4.917, 12.339], [-3.231, 4.99, 12.365], [-3.237, 1.58, 12.368], [-6.508, 1.608, 12.446], [-6.512, -1.716, 12.432], [-4.822, 3.285, 13.229], [-1.674, -0.041, 13.271], [-8.127, -0.056, 13.291], [-8.143, 3.282, 13.302], [-1.696, 3.285, 13.321], [-4.876, -0.05, 13.337], [-8.103, 1.614, 15.149], [-8.106, -1.717, 15.144], [-4.878, 1.626, 15.133], [-4.874, -1.721, 15.134], [-1.696, 4.957, 15.147], [-1.693, 1.613, 15.152], [-0.099, 3.285, 16.053], [-3.286, 3.282, 16.058], [-6.483, 3.283, 16.033], [-0.09, -0.049, 16.055], [-3.289, -0.046, 16.062], [-6.492, -0.045, 16.041], [-6.499, 1.62, 17.884], [-0.082, 4.944, 17.896], [-3.291, 4.951, 17.894], [-6.499, -1.712, 17.878], [-0.082, 1.618, 17.892], [-3.289, 1.618, 17.897], [-8.094, -0.047, 18.816], [-1.686, 3.284, 18.809], [-4.9, 3.284, 18.81], [-8.095, 3.285, 18.814], [-1.684, -0.05, 18.806], [-4.9, -0.045, 18.812], [-4.9, 1.619, 20.663], [-8.091, 1.619, 20.672], [-1.691, 4.948, 20.65], [-4.899, -1.714, 20.664], [-8.088, -1.711, 20.671], [-1.694, 1.624, 20.648]]}}], "notes_on_the_results": {"notes": ["the search could add or remove atoms at the chemical potentials given, as if from a reservoir, and the interface energy includes what that gained; had the two crystals been their only source, with pure elements left over, the same cells would give 1.53 J/m², or less if those elements reacted in turn"]}, "run_times": ["structure search with the learned potential PET-MAD, 6 runs (80 to 193 atoms): 300 to 688 s each on 16 vCPUs (AMD EPYC, Intel Xeon).", "r²SCAN relaxation in our DFT code, 3 runs (84 to 137 atoms): 32 to 65 s each on 16 vCPUs (AMD EPYC).", "r²SCAN single point in our DFT code (84 atoms): 204 s on 16 vCPUs (AMD EPYC).", "r²SCAN single point in our DFT code, 2 runs (126 to 137 atoms): 85 to 90 s each on 16 vCPUs (AMD EPYC)."]}